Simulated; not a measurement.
{"formula": "Sr2HgIrO6", "space_group": "R-3", "property": "band gap", "method": {"name": "HSE06, without phonons or spin–orbit coupling", "program": "dft", "known_error": "In our one test on a magnet of a 4d or 5d metal HSE06's gap was about 2 eV wider than the measured one, and in 44 magnetic insulators of 3d metals it missed by 0.7 eV on average."}, "notes": ["Whether the gap is direct is judged in the zone of the magnetic cell, which is twice as large as the crystal's primitive cell and folds its bands.", "Spin–orbit coupling, which is left out, may change this gap.", "The remaining notes are on the crystal's structure and ground state.", "The magnetic orders were compared without spin–orbit coupling, which is strong on Ir, and can change which is lowest.", "r²SCAN can choose the wrong magnetic order, or give one to a crystal that really has none."], "values": {"band_gap_eV": 1.66, "gap_type": "indirect", "least_direct_gap_eV": 1.7, "band_gap_with_spin_orbit_eV": null}, "structure": {"cell": {"a": 5.956, "c": 13.678}, "sites": [["Sr", "6c", 0, 0, 0.2567], ["Hg", "3a", 0, 0, 0], ["Ir", "3b", 0, 0, 0.5], ["O", "18f", 0.0437, 0.4345, 0.2478]], "relaxed_in": "r²SCAN", "starting_structure": "a calculated one from the Alexandria database"}, "ground_state": {"method": "r²SCAN", "program": "dft", "energy_above_hull_meV_per_atom": 46, "band_gap_eV": 0.61, "band_gap_with_spin_orbit_eV": 0.51, "magnetic_order": "antiferromagnetic"}, "notes_on_the_results": {"notes": ["HSE06 with spin–orbit coupling isn't set up here for magnets. The change that the coupling makes in r²SCAN would leave a gap of 1.56 eV, but what it does to this partly filled shell there needn't hold in HSE06."]}, "run_times": {"this_property": ["HSE06 single point with band energies (20 atoms, 24 k-points, bands at 5 k-points, spin-polarised): 67 s on 16 vCPUs (Intel Xeon)."]}}